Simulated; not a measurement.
{"formula": "Zr3GaP", "space_group": "Cmcm", "property": "optical response and colour of a metal", "method": {"name": "r²SCAN", "program": "dft", "known_error": "In our tests on 21 metals, its reflectance near 633 nm missed the measured one by 4 percentage points in the median, but by 19 to 28 in copper, TiN and AuAl₂, and in an earlier test by 38 in VN."}, "notes": ["The spectrum is that of independent particles, without local fields or spin–orbit coupling. The free electrons' damping isn't calculated, but taken as 0.1 eV. The transitions between bands are smeared by 0.1 eV, and their lifetimes, which would smooth peaks and dips, are left out.", "A reflectance is a flat surface's at normal incidence, and the colour is that of its mirror reflection in daylight. They and ε are means over polarisations. The film is free-standing and has that mean ε, and the sunlight is AM1.5G. The sphere is far smaller than the wavelength, and a value for a range is a mean over photon energy.", "The lowest plasmon is taken as the first energy at which ε₁ rises through zero with an ε₂ under 2, or under 5 if that zero is sharp. The strongest peak of energy loss can lie far higher. Over 8 eV ε₁ often grazes zero, so the plasmon can be many eV wide, and another zero could have counted. Its energy hasn't been tested against measurement."], "structure": {"cell": {"a": 3.751, "b": 11.256, "c": 9.567}, "sites": [["Zr", "4c", 0, 0.0653, 0.25], ["Zr", "8f", 0, 0.3566, 0.0645], ["Ga", "4c", 0, 0.7502, 0.25], ["P", "4a", 0, 0, 0]], "relaxed_in": "r²SCAN", "starting_structure": "a calculated one from the Open Quantum Materials Database"}, "values": {"unscreened_plasma_energy_of_free_electrons_eV": 2.9, "least_unscreened_plasma_energy_over_polarisations_eV": 2.02, "polarisation_of_plasmon_and_onset": "along a", "lowest_plasmon_eV": 17.26, "interband_onset_eV": null, "reflectance_percent": {"450 nm": 44, "550 nm": 46, "633 nm": 50, "650 nm": 51}, "permittivity_at_633_nm": {"ε1": 0.88, "ε2": 17}, "interband_ε2": {"0.5 eV": 64, "0.75 eV": 49, "1 eV": 32, "1.25 eV": 24, "1.5 eV": 20, "2 eV": 16, "3 eV": 12, "5 eV": 9.9}, "colour_CIELAB": {"L*": 74, "a*": 2, "b*": 4, "C*": 4}, "sunlight_absorbed_by_an_opaque_piece_percent": 47, "daylight_through_a_10_nm_film_percent": 30, "width_of_hyperbolic_range_eV": 0.0, "absorption_of_a_small_sphere_in_water_um2_per_um3": {"400 to 700 nm": 16, "700 to 1350 nm": 6.1}, "mean_interband_ε2_from_800_to_2500_nm": 36}, "ground_state": {"method": "r²SCAN", "program": "dft", "energy_above_hull_meV_per_atom": 81, "magnetic_order": "none"}, "notes_on_the_results": {"notes": ["The free electrons' plasma energy is 2.90 eV (3.3 along a, 2.0 along b and 3.2 along c). The plasmon is given for light polarised along a, where the crystal conducts best. That polarisation's ε₁ first rises through zero at 1.28 eV, but with an ε₂ of 20 that is too damped to count as a plasmon. The lowest zero that is sharp, or has little loss, is the plasmon at 17.26 eV.", "For light polarised along a, the ε₂ of the transitions between bands is already over 1 at 0.3 eV, the lowest energy that is looked at, so no onset is given. A clear window, in which it stays under 1 just above the plasmon, is looked for only where the plasmon lies under 5 eV.", "At 633 nm, by axis, ε is 2.6 + 20i along a, −0.48 + 16i along b and 0.54 + 15i along c. Depending on the polarisation, it reflects 51% along a, 51% along b and 48% along c, a contrast of 3 points.", "The absorption of a small sphere of it in water has no strong, clear peak between 0.5 and 5 eV, but rises to 43 μm² per μm³ by 5 eV. The sphere's plasmon needs ε₁ near −3.5 and a small ε₂.", "From 0.79 eV to 2.01 eV, ε₁ is negative for one polarisation and positive for another, and that is the widest of several such stretches. But to count as hyperbolic it has to be larger in size than ε₂ in both, and no such range is 0.05 eV wide. Within that stretch it comes nearest at 1.43 eV, where ε is 3.4 + 18i along a, −4.5 + 24i along b and 1.5 + 21i along c."]}, "run_times": {"this_property": ["r²SCAN single point with independent-particle optics (10 atoms, 288 k-points, 144-point k-mesh for the optics, 145 bands, k·p interpolation between the k-points): 2.2 min on 4 vCPUs (Intel Xeon)."]}}